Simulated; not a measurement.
{"formula": "Na2PdPtIn4", "space_group": "Amm2", "property": "relaxed structure and formation energy", "method": {"name": "r²SCAN", "program": "dft", "known_error": "On alloys and other crystals with few anions or none in our tests, it missed measured formation enthalpies by 0.05 eV per atom and volumes by 1.5% on average. Its competing phases and elements may have used any of our builds. Put on one zero, their energies agreed within 0.13 meV per atom in nine of ten, but about one magnetic run in fifty ended in another state."}, "notes": ["A learned potential took the relaxation's first steps, and DFT finished it. No distortion of lower symmetry was looked for, except any that an order of spins or orbitals brings, so the crystal may be unstable against one.", "The values with spin–orbit coupling rest on a further run, with no atom moved. All the others leave it out.", "The hull is built from a list of measured and predicted phases of these elements, in the same method. Most of those were relaxed by a learned potential and then loosely by DFT, which in a few left the potential's cell as it was.", "In our tests the cohesive energies of 22 transition metals missed by 0.4 eV per atom on average, and a compound carries its elements' errors in proportion.", "The states at the Fermi level are averaged over about 0.1 eV.", "A label such as Na1 counts that element's sites, in the structure's order.", "The formation energy is relative to bcc Na, fcc Pd (ferromagnetic in r²SCAN, unlike the real metal; the moments lower that metal by about 10 meV per Pd atom), fcc Pt and tetragonal In.", "Our list of phases has no other structure of this formula, so none was compared."], "structure": {"cell": {"a": 7.96, "b": 4.264, "c": 10.363}, "sites": [["Na", "2a", 0, 0, 0], ["Na", "2b", 0.5, 0, 0.1297], ["Pd", "2a", 0, 0, 0.2828], ["Pt", "2b", 0.5, 0, 0.8463], ["In", "4c", 0.1991, 0, 0.7076], ["In", "4c", 0.3011, 0, 0.4205]], "relaxed_in": "r²SCAN", "before_relaxation": {"source": "a calculated one from the Open Quantum Materials Database", "space_group": "Amm2", "cell": {"a": 7.993, "b": 4.354, "c": 10.438}, "sites": [["Na", "2a", 0, 0, 0], ["Na", "2b", 0.5, 0, 0.1351], ["Pd", "2a", 0, 0, 0.2833], ["Pt", "2b", 0.5, 0, 0.8513], ["In", "4c", 0.2, 0, 0.71], ["In", "4c", 0.3001, 0, 0.424]]}}, "values": {"formation_energy_eV_per_atom": -0.468, "energy_above_hull_meV_per_atom": 5, "cohesive_energy_eV_per_atom": 3.16, "band_gap_eV": 0.0, "states_at_fermi_level_per_eV_per_atom": 0.37, "unenhanced_sommerfeld_coefficient_mJ_per_K2_per_mol_of_atoms": 0.87, "density_g_per_cm3": 7.62, "volume_Å3_per_atom": 21.98, "magnetic_order": "none", "formation_energy_with_spin_orbit_eV_per_atom": -0.458, "band_gap_with_spin_orbit_eV": 0.0, "states_at_fermi_level_with_spin_orbit_per_eV_per_atom": 0.37, "dimensions_of_bonding": 3, "is_polar": true, "nearest_neighbours_Å": {"Pd–In": 2.77, "Pt–In": 2.77, "Na–Pd": 2.93, "Na–Pt": 2.94}, "neighbours": {"Na1": "3 Pd (1 at 2.93 and 2 at 3.10 Å) and 10 In (4 at 3.31 and 6 at 3.42 Å)", "Na2": "3 Pt (1 at 2.94 and 2 at 3.10 Å) and 10 In (4 at 3.31, 2 at 3.40 and 4 at 3.43 Å)", "Pd": "6 In (4 at 2.77 and 2 at 2.79 Å) and 3 Na (1 at 2.93 and 2 at 3.10 Å)", "Pt": "6 In (4 at 2.77 and 2 at 2.79 Å) and 3 Na (1 at 2.94 and 2 at 3.10 Å)", "In1": "2 Pd at 2.77 Å, 1 Pt at 2.79 Å, 4 In (1 at 3.08 and 3 at 3.17 Å) and 5 Na (2 at 3.31 and 3 at 3.42 Å)", "In2": "2 Pt at 2.77 Å, 1 Pd at 2.79 Å, 4 In (1 at 3.08 and 3 at 3.17 Å) and 5 Na (2 at 3.31, 1 at 3.40 and 2 at 3.43 Å)"}, "lowest_mixture_of_other_formulas": [{"formula": "NaPtIn2", "space_group": "Cmcm", "share_of_atoms": 0.5, "formation_energy_eV_per_atom": -0.512, "structure_is_from": "OQMD"}, {"formula": "Na7In8", "space_group": "Cm", "share_of_atoms": 0.188, "formation_energy_eV_per_atom": -0.261, "structure_is_from": "our own calculations"}, {"formula": "NaPd2In2", "space_group": "P4/mbm", "share_of_atoms": 0.188, "formation_energy_eV_per_atom": -0.523, "structure_is_from": "OQMD"}, {"formula": "Pd2In3", "space_group": "P-3m1", "share_of_atoms": 0.125, "formation_energy_eV_per_atom": -0.556, "structure_is_from": "the Materials Project"}], "energy_above_that_mixture_meV_per_atom": 5}, "notes_on_the_results": {"notes": ["No moments survive from a start with parallel spins."]}, "run_times": {"relaxation_and_ground_state": ["The learned potential PET-MAD, first guess at the structure, which DFT may not use (8 atoms): 11 s on 4 vCPUs (AMD EPYC).", "r²SCAN single point, 4 runs (8 atoms): from 17 s (240 k-points, light settings) to 43 s (540 k-points) on 4 vCPUs (Intel Xeon), summing to 2.0 min.", "r²SCAN relaxation (8 atoms, 240 k-points, 5 steps): 31 s on 16 vCPUs (Intel Xeon).", "r²SCAN single point with band energies (8 atoms, 240 k-points, bands at 244 k-points): 30 s on 16 vCPUs (Intel Xeon).", "r²SCAN single point with density of states (8 atoms, 108 k-points, 864-point k-mesh for the density of states): 44 s on 4 vCPUs (Intel Xeon).", "r²SCAN+SOC single point with density of states (8 atoms, 108 k-points, 864-point k-mesh for the density of states): 62 s on 16 vCPUs (Intel Xeon).", "Together these used 44 vCPU-minutes."]}}